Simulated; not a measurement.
{"formula": "BaGeTe3", "space_group": "C2/m", "property": "effective masses", "method": {"name": "r²SCAN+rVV10 without spin–orbit coupling or phonons, as the bare bands' conductivity masses, averaged over each edge's carriers at 300 K", "program": "The DFT code and BoltzTraP2 26.3.1", "known_error": "In our tests against HSE06 with spin–orbit coupling, r²SCAN's mean masses were 8% off for the electrons of 12 semiconductors and 13% off for the holes of nine, which were mostly too light."}, "notes": ["A carrier's mass is the harmonic mean over directions.", "The distance to the next band is the least at one k-point, among the states within 0.1 eV of the edge.", "Spin–orbit coupling on its heavy atoms can change the masses markedly.", "Coordinates of k are in the reciprocal axes of the conventional cell.", "The remaining notes are on the crystal's structure and ground state.", "Without spin–orbit coupling, a narrow gap in r²SCAN+rVV10 of a compound of Sb, Te, Hg or Tl can be too wide as well as too narrow.", "With spin–orbit coupling a gap in r²SCAN+rVV10 is usually too narrow, so it needn't be nearer the real one than the gap without."], "values": {"electron_mass_mₑ": 0.57, "electron_masses_by_direction_mₑ": {"at 19° from the normal to the bc plane": 0.4, "at 19° from c": 0.71, "along b": 0.75}, "electron_density_of_states_mass_mₑ": 0.84, "effective_density_of_conduction_states_at_300_K_per_cm3": 1.9e+19, "conduction_bottom_at": "near k = (0, 0.08, 0)", "distance_to_the_next_conduction_band_eV": 0.0, "hole_mass_mₑ": 0.53, "hole_masses_by_direction_mₑ": {"at 11° from [10−1]": 0.24, "along b": 0.84, "at 33° from [101]": 2.6}, "hole_density_of_states_mass_mₑ": 0.75, "effective_density_of_valence_states_at_300_K_per_cm3": 1.6e+19, "valence_top_at": "Γ", "distance_to_the_next_valence_band_eV": 0.25}, "structure": {"cell": {"a": 12.859, "b": 10.406, "c": 5.399, "beta": 92.04}, "sites": [["Ba", "4i", 0.1939, 0, 0.7737], ["Ge", "4g", 0, 0.3317, 0], ["Te", "4i", 0.3915, 0, 0.249], ["Te", "8j", 0.1363, 0.2125, 0.2672]], "relaxed_in": "r²SCAN+rVV10", "starting_structure": "a calculated one from the Alexandria database"}, "ground_state": {"method": "r²SCAN+rVV10", "program": "dft", "energy_above_hull_meV_per_atom": 98, "magnetic_order": "none"}, "run_times": {"this_property": ["r²SCAN+rVV10 single point with band energies, 6 runs (10 atoms, 75 k-points): from 10 s (bands at 46 k-points) to 28 s (bands at 279 k-points) on 16 vCPUs (AMD EPYC), summing to 2.1 min.", "BoltzTraP2, band interpolation and Boltzmann transport (10 atoms, 5 bands, 815 irreducible k-points): 27 s on 4 vCPUs (AMD EPYC).", "Together these used 35 vCPU-minutes."]}}